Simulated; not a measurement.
{"title": "Diffusion of Rh through ZrSi₂, by Si vacancies", "series": ["Guests in ZrSi₂, on the Si site", "Rh in silicides, on a non-metal's site"], "method": "Plane-wave PAW DFT in our DFT code, in a neutral periodic cell of the ideal crystal, of fixed size, at 0 K, with no zero-point energy or spin–orbit coupling. The learned potential PET-MAD-S 1.6 proposed starting structures, and gives none of the values. r²SCAN relaxed them with quicker settings: a 2×2×2 k-mesh, a smearing of 0.2 eV, coarser grids, larger cores for a host's late metals, and plane waves that fade out around 390 eV. r²SCAN's energies are single points at those structures, on a 5×5×5 mesh (interpolated from a coarser one) with that cutoff at 450 eV and a search for lower electronic and magnetic states, and are extrapolated from a smearing of 0.1 eV to none. PBEsol, RPBE and optB86b-vdW gave single points on the coarse mesh, with spin only where r²SCAN has moments and with those structures stretched to each one's own lattice, and take r²SCAN's correction for the mesh.", "search": "The potential found 64 forms and tried 167 paths between them. r²SCAN then made 35 relaxations, screened the saddles that could matter by single points, and made 30 climbing-image elastic bands, from bent starts. No saddle's vibrations were calculated. The search allows one vacancy, within 5.1 Å of the guest, and at most one host atom on a wrong site, so it leaves out clusters of vacancies. This is diffusion through the perfect lattice, while in a real film grain boundaries are often much faster.", "definitions": "The migration barrier is the highest saddle of the lowest path found on which the guest can travel without end, over the defect's lowest form. The pair has to travel as a whole, so the vacancy must also get round the guest, or leave it and come back. A binding energy is positive where the two attract. The activation energies are the highest saddle over the lone guest on its site, with and without the cost of making the vacancy, and hold at low temperature while few guests are paired. But where a vacancy costs less than the binding energy, most guests on these sites are paired in equilibrium, so the one with equilibrium vacancies counts from the pair, and equals the migration barrier. Clusters aren't allowed for. A guest that prefers another sort of site has to pay that difference too. A removed host atom goes to a reservoir at either of two limits. Each is where the host meets that pure element (hexagonal close-packed Zr; diamond-cubic Si) or, if that comes first, where the other element's vacancies cost nothing. Each method has its own limits, which are named as in r²SCAN. These are outer bounds, which ignore antisites, the host's other compounds and any that the guest would form. A relaxation volume is by how much the defect would swell the crystal at a fixed shape (which the bulk modulus also assumes), and directions are on the conventional cell's three axes.", "known_errors": "Against measurements, the main method's activation energies with equilibrium vacancies, taken at a pure element's chemical potential or midway between the two and not at these records' narrower limits, were 51% off on average (2.25 eV, and at worst 101% too high, for Mo in MoSi₂) for 10 cases in TiC, ZrC, NbC, NiAl, MoSi₂, TiSi₂, CoSi₂ and TiN, and 9 were too high. That misses our mark for the values. The other functionals erred alike. The cell's size and the search's limits explain a part. The rest, which wasn't tested, is probably that real samples are off stoichiometry, and diffuse by clusters of defects or along boundaries. So diffusion in a real film may be many decades faster. The barrier wasn't checked apart from the other terms. In tests, a final mesh 1.6 times as dense moved 9 barriers by 0.01 eV on average (0.4% of their size, and 0.03 eV at most), and 21 vacancies' formation energies by 0.03 eV on average (1.4% of their size, and 0.13 eV at most). Cells of twice the size moved 14 barriers by 0.09 eV on average (3.0% of their size, and 0.39 eV at most), and 12 vacancies' formation energies by 0.07 eV on average (2.3% of their size, and 0.29 eV at most). VASP in our DFT code's place moved 7 barriers by 0.01 eV on average (0.3% of their size, and 0.02 eV at most), and 4 vacancies' formation energies by 0.01 eV on average (0.3% of their size, and 0.02 eV at most). The search can miss a lower path or form. Of 53 routes that a test searched again, twice as hard and with other potentials, 4 ended with a saddle or a resting form over 0.1 eV lower, and 2 with one that much higher, by up to 23% of the barrier. Binding energies are less sure in proportion. The denser mesh moved 7 of them by 0.03 eV on average (9% of their size, and 0.06 eV at most), and the larger cells moved 10 by 0.04 eV (10%, and 0.14 eV at most).", "host": {"name": "ZrSi₂", "structure": "ZrSi₂ type (C49)", "space_group": "Cmcm (63)", "r²SCAN lattice constants, Å": [3.688, 14.868, 3.666], "r²SCAN bulk modulus, GPa": 133, "supercell": "120 sites, at least 13.93 Å from their images", "formation energy, eV per atom": {"r²SCAN": -0.66, "PBEsol": -0.76, "RPBE": -0.63, "optB86b-vdW": -0.67}, "r²SCAN mean Bader charges, e": {"Zr": 1.44, "Si": -0.72}, "r²SCAN chemical potentials, in eV from the pure elements'": {"Zr-rich (where Si vacancies cost nothing)": {"Zr": -0.4, "Si": -0.79}, "Si-rich": {"Zr": -1.99, "Si": 0.0}}}, "values": {"migration barrier, eV": {"r²SCAN": 1.46, "PBEsol": 1.47, "RPBE": 1.31, "optB86b-vdW": 1.37}, "vacancy's formation energy, eV": {"against pure Si": {"r²SCAN": 0.79, "PBEsol": 1.18, "RPBE": 0.83, "optB86b-vdW": 1.02}, "Zr-rich (where Si vacancies cost nothing)": {"r²SCAN": 0.0, "PBEsol": 0.05, "RPBE": 0.0, "optB86b-vdW": 0.02}, "Si-rich": {"r²SCAN": 0.79, "PBEsol": 1.18, "RPBE": 0.83, "optB86b-vdW": 1.02}}, "activation energy with equilibrium vacancies, eV": {"Zr-rich (where Si vacancies cost nothing)": {"r²SCAN": 1.74, "PBEsol": 1.76, "RPBE": 1.55, "optB86b-vdW": 1.63}, "Si-rich": {"r²SCAN": 2.54, "PBEsol": 2.9, "RPBE": 2.38, "optB86b-vdW": 2.63}}, "binding energy of the lowest pair, eV": {"r²SCAN": -0.29, "PBEsol": -0.24, "RPBE": -0.24, "optB86b-vdW": -0.24}, "activation energy at a fixed concentration of vacancies, eV": {"r²SCAN": 1.74, "PBEsol": 1.72, "RPBE": 1.55, "optB86b-vdW": 1.61}, "the path's highest hop that moves the guest": {"in which": "the guest moves 1.88 Å", "its top over the lowest pair, eV": {"r²SCAN": 1.46, "PBEsol": 1.5, "RPBE": 1.33, "optB86b-vdW": 1.4}}, "directions": "That barrier is for travel within the (0 1 0) plane or any equivalent. A vacancy that goes further than 5.1 Å from the guest wasn't tried, and might open more directions at that barrier.", "migration barrier in all three dimensions (an upper bound), eV": {"r²SCAN": 1.75, "PBEsol": 2.06, "RPBE": 1.8, "optB86b-vdW": 2.14}, "agreement": "r²SCAN, PBEsol, RPBE and optB86b-vdW put the migration barrier from 1.31 to 1.47 eV, a spread of 11% of r²SCAN's value."}, "rates": {"about": "Each is log₁₀ of a rate in s⁻¹, as ν exp(−E/kT) with that functional's energy. ν is 3.9 THz, the frequency in a sine-shaped well of the limiting hop's r²SCAN height, length and mass. That leaves out the entropy and the number of equivalent hops, which can add two or more decades, and an error of 0.1 eV is 0.75 decades at 400 °C.", "one pair's passages over the highest saddle": {"100 °C": {"r²SCAN": -7.1, "PBEsol": -7.3, "RPBE": -5.1, "optB86b-vdW": -5.9}, "400 °C": {"r²SCAN": 1.7, "PBEsol": 1.6, "RPBE": 2.8, "optB86b-vdW": 2.3}, "800 °C": {"r²SCAN": 5.8, "PBEsol": 5.7, "RPBE": 6.4, "optB86b-vdW": 6.2}}}, "the lowest form, in r²SCAN": {"form": "The guest is on a site of Si, 0.02 Å from its centre. Empty site: Si (5.0 Å from the guest).", "guest's nearest atoms' distances, Å": {"Si": [2.52, 2.52, 2.53, 2.53], "Zr": [2.84, 2.85, 2.86, 2.87]}, "guest's Bader charge, e": -0.92, "guest's Bader volume, Å³": 18.8, "guest's moment, μB": 0.0, "relaxation volume, Å³": -3.7, "atoms around the guest (x y z from it, Å)": "Si -1.80 -0.03 1.76; Si 1.79 -0.02 -1.78; Si 1.80 0.01 1.77; Si -1.81 -0.02 -1.78; Zr 1.87 2.13 -0.02; Zr -1.89 2.13 0.00; Zr -0.02 -2.17 1.87; Zr -0.01 -2.17 -1.89; Si -0.01 2.82 -1.83; Si 1.80 -2.86 -0.01; Si 0.03 2.86 1.82; Si -1.84 -2.86 -0.02"}, "the highest saddle, in r²SCAN": {"on a hop in which": "the guest moves 1.88 Å", "guest's nearest atoms' distances, Å": {"Si": [2.49, 2.54, 2.67, 2.74, 2.81, 3.19], "Zr": [2.71, 2.76]}, "guest's Bader charge, e": -0.8, "guest's Bader volume, Å³": 21.0, "guest's moment, μB": 0.0, "relaxation volume, Å³": -0.9, "atoms around the guest (x y z from it, Å)": "Si 1.19 -2.05 -0.78; Si -2.37 -0.17 0.91; Si -0.54 2.45 0.91; Zr 1.36 2.14 -0.95; Si -0.56 -0.15 2.68; Zr -0.69 -2.45 1.07; Si 1.18 -0.09 -2.55; Si 3.07 -0.10 -0.85; Zr -2.47 1.99 -0.88"}, "path": {"about": "Energies here are r²SCAN's with the quicker settings, over form A, which is the lowest with the final ones. These hops can be repeated without end, and each round advances the guest by 1.83 Å along [0 0 1] on average.", "forms": {"A": {"energy, eV": 0.0, "form": "The guest is on a site of Si, 0.02 Å from its centre. Empty site: Si (5.0 Å from the guest)."}, "B": {"energy, eV": 0.24, "form": "The guest lies off the sites, 1.97 Å from the nearest. Empty sites: Si (2.0 Å from the guest), Si (4.6 Å from the guest)."}, "C": {"energy, eV": 0.36, "form": "The guest lies off the sites, 1.94 Å from the nearest. Empty sites: Si (1.9 Å from the guest), Si (4.5 Å from the guest)."}, "D": {"energy, eV": 0.25, "form": "The guest lies off the sites, 1.86 Å from the nearest. Empty or shared sites: Si (1.9 Å from the guest), Si (1.9 Å from the guest), Si (4.4 Å from the guest). An atom of Si lies off the sites, 2.33 Å from the guest."}, "E": {"energy, eV": 0.74, "form": "The guest is on a site of Si, 0.04 Å from its centre. Empty or shared sites: Si (2.6 Å from the guest), Si (3.5 Å from the guest). An atom of Si lies off the sites, 2.34 Å from the guest."}, "F": {"energy, eV": 0.09, "form": "The guest is on a site of Si, 0.1 Å from its centre. Empty site: Si (3.4 Å from the guest)."}, "G": {"energy, eV": 0.89, "form": "The guest is on a site of Si, 0.03 Å from its centre. Empty site: Si (2.6 Å from the guest)."}, "H": {"energy, eV": 0.74, "form": "The guest is on a site of Si, 0.08 Å from its centre. Empty or shared sites: Si (2.6 Å from the guest), Si (3.5 Å from the guest). An atom of Si lies off the sites, 2.36 Å from the guest."}}, "hops": [{"from": "A", "to": "B", "in which": "the guest moves 1.97 Å", "top, eV": 1.34}, {"from": "B", "to": "C", "in which": "an atom of Si moves 2.85 Å", "top, eV": 0.93}, {"from": "C", "to": "D", "in which": "an atom of Si moves 1.61 Å", "top, eV": 0.6}, {"from": "D", "to": "E", "in which": "the guest moves 1.88 Å", "top, eV": 1.42}, {"from": "E", "to": "F", "in which": "an atom of Si moves 2.12 Å", "top, eV": 1.02}, {"from": "F", "to": "E", "in which": "an atom of Si moves 2.12 Å", "top, eV": 1.02}, {"from": "E", "to": "G", "in which": "an atom of Si moves 1.3 Å", "top, eV": 0.91}, {"from": "G", "to": "H", "in which": "an atom of Si moves 1.25 Å", "top, eV": 0.92}, {"from": "H", "to": "D", "in which": "the guest moves 1.84 Å", "top, eV": 1.31}, {"from": "D", "to": "C", "in which": "an atom of Si moves 1.61 Å", "top, eV": 0.6}, {"from": "C", "to": "B", "in which": "an atom of Si moves 2.85 Å", "top, eV": 0.93}, {"from": "B", "to": "A", "in which": "the guest moves 1.97 Å", "top, eV": 1.34}]}, "run_times": ["r²SCAN relaxation of the perfect supercell, in our DFT code (120 atoms): 83 s on 16 vCPUs (AMD EPYC).", "r²SCAN single points at the full cutoff, on the fine mesh with a search for lower electronic states, and on the coarse mesh, in our DFT code, 10 runs (119 to 120 atoms): 29 to 47 s each on one H100.", "single points in PBEsol, RPBE, optB86b-vdW, in our DFT code, 4 runs (119 to 120 atoms): 11 to 37 s each on one H100.", "relaxations of a reference crystal or molecule in each functional, in our DFT code, 8 runs (1 to 8 atoms): 6 to 79 s each on 8 vCPUs (AMD EPYC).", "a search for forms and paths with the learned potential PET-MAD-S 1.6, which only proposes structures (119 atoms): 1,824 s on 8 vCPUs (AMD EPYC).", "a stretch of the search for the lowest path, which is many r²SCAN relaxations and elastic bands, in our DFT code (119 atoms): 471 s on one H100.", "a search for single sites' forms with the learned potential PET-MAD-S 1.6, which only proposes structures, 2 runs (119 to 120 atoms): 303 to 481 s each on 4 vCPUs (AMD EPYC, Intel Xeon).", "r²SCAN relaxations of one site, in our DFT code, 2 runs (119 to 120 atoms): 427 to 494 s each on 8 vCPUs (AMD EPYC, AMD EPYC 9755)."]}